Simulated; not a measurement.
{"formula": "Cu2Sb", "space_group": "P4/nmm", "property": "relaxed structure and formation energy", "method": {"name": "r²SCAN", "program": "dft", "known_error": "On compounds other than oxides and halides in our tests, it missed measured formation enthalpies by 0.06 eV per atom and volumes by 1.6% on average. Its competing phases and elements may have used one too. Put on one zero, their energies agreed within 0.13 meV per atom in nine of ten, but about one magnetic run in fifty ended in another state."}, "notes": ["A learned potential took the relaxation's first steps, and DFT finished it. No distortion of lower symmetry was looked for, except any that an order of spins or orbitals brings, so the crystal may be unstable against one.", "The values with spin–orbit coupling rest on a further run, with no atom moved. All the others leave it out.", "The hull is built from a list of measured and predicted phases of these elements, in the same method. Most of those were relaxed by a learned potential and then loosely by DFT, which in a few left the potential's cell as it was.", "In our tests the cohesive energies of 22 transition metals missed by 0.4 eV per atom on average, and a compound carries its elements' errors in proportion.", "The states at the Fermi level are averaged over about 0.1 eV.", "A label such as Cu1 counts that element's sites, in the structure's order.", "The formation energy is relative to fcc Cu and rhombohedral Sb.", "Our list of phases has no other structure of this formula, so none was compared."], "values": {"formation_energy_eV_per_atom": 0.031, "energy_above_hull_meV_per_atom": 31, "cohesive_energy_eV_per_atom": 3.41, "band_gap_eV": 0.0, "states_at_fermi_level_per_eV_per_atom": 0.27, "unenhanced_sommerfeld_coefficient_mJ_per_K2_per_mol_of_atoms": 0.64, "density_g_per_cm3": 8.53, "volume_Å3_per_atom": 16.14, "magnetic_order": "none", "formation_energy_with_spin_orbit_eV_per_atom": 0.034, "band_gap_with_spin_orbit_eV": 0.0, "states_at_fermi_level_with_spin_orbit_per_eV_per_atom": 0.27, "dimensions_of_bonding": 3, "is_polar": false, "nearest_neighbours_Å": {"Cu–Cu": 2.57, "Cu–Sb": 2.64}, "neighbours": {"Cu1": "8 Cu (4 at 2.57 and 4 at 2.83 Å) and 4 Sb at 2.70 Å [cuboctahedron]", "Cu2": "4 Cu at 2.57 Å and 5 Sb (1 at 2.64 and 4 at 2.83 Å)", "Sb": "9 Cu (1 at 2.64, 4 at 2.70 and 4 at 2.83 Å)"}, "shortest_distances_of_other_pairs_Å": {"Sb–Sb": 3.74}, "lowest_mixture_of_other_formulas": [{"formula": "Cu", "share_of_atoms": 0.667}, {"formula": "Sb", "share_of_atoms": 0.333}], "energy_above_that_mixture_meV_per_atom": 31}, "measured": ["Measured at an unlisted temperature: a = 4.001 Å and c = 6.104 Å (Zeitschrift für Kristallographie 171, 23, 1985; COD 9008317). The relaxed volume is 0.9% smaller. In the measured cell, the relaxed fractional coordinates put every atom within 0.03 Å of its measured place.", "The measured enthalpy of formation is −0.04 eV per atom, at 298 K, taken here to be of the form with space group P4/nmm (quoted by Stevanović et al., Physical Review B, 2012).", "The measured superconducting critical temperature is about 0.085 K (quoted by Thakur et al., arXiv:1410.0805, 2014).", "A measured enthalpy of formation is usually for about 298 K, and from the elements in their standard states. It includes zero-point motion and the heat that the compound and its elements take up from 0 K, which a calculated formation energy leaves out.", "Measured: band gap 0 eV (a metal, no gap).", "Measured: density 8.339 g/cm³.", "Measured: formation enthalpy -2.74 kcal/mol, or -0.0396 eV/atom (298 K).", "Measured: formation enthalpy -12 kJ/mol (thermochemical compilation).", "Measured: formation enthalpy -12.6 kJ/mol (γ).", "Measured: volume 16.28 Å³/atom (diffraction)."], "structure": {"origin_choice": 2, "cell": {"a": 3.999, "c": 6.057}, "sites": [["Cu", "2a", 0.75, 0.25, 0], ["Cu", "2c", 0.25, 0.25, 0.2654], ["Sb", "2c", 0.25, 0.25, 0.7016]], "relaxed_in": "r²SCAN", "before_relaxation": {"source": "a measured one from the Crystallography Open Database", "space_group": "P4/nmm", "origin_choice": 2, "cell": {"a": 4.001, "c": 6.104}, "sites": [["Cu", "2a", 0.75, 0.25, 0], ["Cu", "2c", 0.25, 0.25, 0.27], ["Sb", "2c", 0.25, 0.25, 0.7]]}}, "notes_on_the_results": {"notes": ["The relaxed crystal is itself among the listed phases, one from the Materials Project, and the Materials Project or the COD lists a sample in its space group.", "No lower state came from starting with parallel spins."]}, "run_times": {"relaxation_and_ground_state": ["r²SCAN single point, 5 runs (6 atoms): from 5 s (384 k-points, light settings) to 15 s (384 k-points, spin-polarised, light settings) on 4 vCPUs (AMD EPYC), summing to 53 s.", "r²SCAN relaxation (6 atoms, 384 k-points, 4 steps): 16 s on 4 vCPUs (AMD EPYC).", "r²SCAN single point with band energies (6 atoms, 490 k-points, bands at 209 k-points): 18 s on 4 vCPUs (AMD EPYC).", "r²SCAN single point with density of states (6 atoms, 216 k-points, 1,728-point k-mesh for the density of states): 26 s on 4 vCPUs (AMD EPYC).", "r²SCAN+SOC single point with density of states (6 atoms, 216 k-points, 1,728-point k-mesh for the density of states): 18 s on 16 vCPUs (AMD EPYC).", "Together these used 12 vCPU-minutes."]}}